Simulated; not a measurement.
{"material": "amorphous SiO₂/largely crystalline HfO₂ with an oxide layer of 50% Li and 50% Sc", "family": "dipole layers between amorphous silica and largely crystalline hafnia", "design": {"dopant": "Sc", "codopant": "Li", "share": 50}, "added_cations_1e14_per_cm2": {"Li": 3.63, "Sc": 3.63}, "method": "Learned potentials made this structure. NEP89 quenched the two films, and PET-MAD relaxed them, and then, with every mass set to 25 u, melted the middle of the stack at 5000 K, held it at 3200 K for 4.5 ps, cooled it to 1400 K in 9 ps and then to 100 K, and relaxed it. r²SCAN at 500 eV (PAW, Γ point, dipole correction) then relaxed it for up to 12 steps, towards 0.12 eV/Å. Atoms tagged 0 stayed where the potentials put them, and those tagged 2 moved as one body. The undoped stacks' and crystalline oxides' values were calculated beforehand in the DFT code, with the same PAW files. A threshold shift is the vacuum step of a blank, which is the same stack with a layer of HfO₂, less this stack's.", "check_against_measurements": "This method missed its check: for six elements, differences between mean shifts were 0.32 V off, where 0.25 was allowed and predicting no change gives 0.44. That supports a large change's direction, and not its size. The other quantities are unchecked. No measured shift was compared for Li. Measured with Sc alone, in other stacks: −0.05 V for a whole film of its oxide, with fixed charge taken out (Adachi et al., ECS Transactions 11(4), 157, 2007).", "limits": "There is no silicon channel, gate metal or fixed charge, and the layer was put at the interface by hand. The potentials have no explicit long-range electrostatics. PET-MAD's energies favour large dipoles more than r²SCAN's do, so it probably exaggerates differences between layers. The slab's free faces can set its gap. The melt's height is fixed by an assumed volume for each oxide, which the added thickness mostly repeats.", "note": "This is one small glass. Its step scatters from glass to glass by 0.6 to 1.2 V, depending on the layer, so only the mean of many is a prediction. A state's shares are as the DFT code divides it among the atoms, and another division would give other shares.", "zero_of_the_shifts": "The blank only adds HfO₂ to HfO₂, which should shift nothing, yet its vacuum step lies 0.26 ± 0.05 V from that of the stack with no layer, for an unknown cause. So the zero of these shifts is unsure by about that much, and those from the blank were mostly more negative than the measured ones.", "threshold_shift_of_all_cells_V": {"mean": -0.654, "standard_error": 0.082, "cells": 128, "mean_from_the_stack_with_no_layer": -0.389}, "r2SCAN": {"vacuum_step_hafnia_less_silica_eV": -1.713, "slab_gap_eV": 3.987, "highest_filled_state_shares": {"Si": 0.02, "O": 0.95, "Hf": 0.02, "Sc": 0.01, "Li": 0.0}, "lowest_empty_state_shares": {"Si": 0.0, "O": 0.41, "Hf": 0.58, "Sc": 0.01, "Li": 0.0}, "threshold_shift_V": -0.262, "largest_force_left_eV_per_angstrom": 0.113, "dopants": {"Li": {"effective_coordination_number": 3.23, "oxygen_bond_angstrom": 1.95, "share_of_its_oxygens_on_Si": 0.46, "share_of_its_oxygens_on_Hf": 0.62}, "Sc": {"effective_coordination_number": 5.14, "oxygen_bond_angstrom": 2.102, "share_of_its_oxygens_on_Si": 0.3, "share_of_its_oxygens_on_Hf": 0.75}}, "Si_O_Si_bridges": 44, "oxygens_on_one_Si": 9, "O_O_bonds": 0}, "structure_from_the_learned_potentials": {"cell_angstrom": [10.5, 10.5, 28.0], "elements": "Si Si O O O Si O Si Si O O Si O O Si O O O O O O Si O O Si Si Si Si O O O Si O O O O Si O Si O O O O O Si O O O Si O O Si O Si O O Si O O O Si O Si O O O O O Si O Si O O O O Hf O Hf O Hf O O Hf O Hf Hf O O Hf O O O Hf O Hf O Hf O O O Hf O Hf O Hf Hf O Hf O O O O O O O O O O O O Hf O O O O Hf Hf O O Hf O O O Hf Hf Hf O Hf O O Hf O O O O O O Sc O Li Li O Li O O Sc Li Sc Sc O", "tags": "0110110001000111101101101011110110011101111111001001001110100000110001002121111122221222211212122111112211122121112121212212121212222122211122111111111111111111", "positions_angstrom": [[5.265, 9.789, 6.213], [7.588, 5.729, 9.306], [10.054, 1.744, 15.505], [4.364, 3.748, 6.618], [8.57, 5.002, 10.359], [0.933, 4.87, 12.842], [2.082, 4.79, 7.269], [4.171, 7.804, 8.226], [0.012, 1.104, 6.94], [5.07, 0.448, 11.175], [4.382, 6.175, 7.946], [0.307, 8.926, 5.948], [2.952, 1.602, 7.423], [7.793, 0.533, 11.239], [10.368, 8.831, 10.866], [8.31, 3.299, 14.704], [4.95, 6.276, 12.233], [5.263, 8.869, 7.591], [9.539, 2.499, 10.432], [1.292, 8.244, 10.452], [6.665, 4.502, 8.739], [2.82, 7.88, 10.909], [1.776, 2.92, 9.173], [0.81, 10.486, 6.052], [10.382, 7.783, 13.79], [8.231, 9.89, 6.185], [9.688, 2.582, 14.177], [6.505, 6.604, 12.004], [0.596, 6.337, 13.445], [3.147, 9.225, 11.859], [0.596, 0.721, 8.438], [6.363, 1.294, 11.651], [9.048, 7.593, 14.753], [3.448, 6.298, 5.577], [4.139, 8.991, 5.287], [7.306, 5.577, 13.015], [3.439, 0.281, 11.274], [6.455, 2.738, 10.882], [2.056, 1.378, 8.756], [0.253, 3.736, 13.78], [9.283, 8.321, 9.772], [9.773, 8.309, 12.299], [6.797, 6.696, 10.383], [6.377, 1.386, 13.269], [9.877, 4.091, 10.247], [0.895, 8.894, 14.343], [1.498, 8.148, 5.157], [10.365, 4.466, 8.745], [9.319, 1.188, 11.355], [6.758, 9.815, 5.527], [2.825, 8.132, 7.368], [5.663, 3.538, 9.673], [8.307, 6.558, 8.038], [2.994, 7.885, 5.76], [3.953, 8.098, 9.766], [2.848, 0.409, 9.759], [3.902, 5.051, 11.85], [8.932, 0.849, 6.577], [2.786, 6.327, 11.301], [9.318, 9.075, 5.259], [3.603, 5.219, 6.838], [0.397, 2.699, 6.83], [4.455, 2.186, 7.225], [5.073, 0.924, 6.388], [4.426, 4.362, 10.366], [0.38, 4.643, 11.35], [5.297, 2.321, 8.624], [10.45, 8.149, 7.367], [1.056, 3.74, 7.938], [6.817, 7.969, 12.821], [9.045, 8.014, 8.196], [8.076, 9.159, 7.618], [2.188, 5.759, 22.783], [0.482, 6.996, 17.048], [9.183, 5.759, 22.779], [7.08, 7.061, 14.755], [7.348, 7.27, 16.908], [4.059, 6.188, 18.702], [3.806, 0.467, 14.244], [7.655, 0.555, 18.677], [9.176, 2.95, 22.839], [2.182, 0.508, 22.789], [0.434, 1.8, 22.417], [0.438, 0.547, 20.833], [0.373, 2.726, 19.035], [9.19, 9.638, 21.319], [9.188, 0.51, 22.791], [0.433, 3.273, 21.031], [3.935, 7.049, 22.415], [7.037, 2.1, 17.473], [2.494, 2.829, 15.351], [5.685, 8.199, 22.842], [7.411, 5.999, 18.651], [5.681, 0.508, 22.775], [1.934, 8.334, 17.515], [7.443, 0.542, 20.833], [2.186, 4.386, 21.312], [9.429, 4.317, 19.29], [2.128, 6.92, 18.97], [9.419, 1.635, 18.356], [5.76, 3.745, 17.023], [4.29, 2.485, 17.944], [9.18, 4.384, 21.313], [7.421, 5.795, 20.833], [0.384, 5.771, 18.634], [3.839, 0.652, 18.624], [9.502, 1.594, 12.901], [5.678, 4.388, 21.316], [2.188, 2.951, 22.84], [9.185, 6.924, 18.855], [2.185, 8.201, 22.841], [0.428, 3.903, 17.332], [0.384, 9.566, 17.122], [5.693, 10.105, 19.119], [7.44, 8.519, 21.03], [7.563, 9.825, 17.147], [5.68, 5.757, 22.794], [9.094, 9.673, 19.215], [3.923, 0.54, 20.828], [7.661, 4.565, 17.295], [5.686, 9.63, 21.312], [5.678, 2.949, 22.84], [4.573, 10.435, 16.876], [3.936, 8.515, 21.022], [2.392, 9.692, 19.039], [3.93, 1.799, 22.409], [2.555, 3.369, 17.141], [3.932, 3.263, 21.014], [5.681, 4.706, 19.07], [7.434, 7.048, 22.417], [0.438, 8.519, 21.02], [0.44, 5.796, 20.828], [7.428, 3.269, 21.021], [5.47, 0.504, 15.018], [0.438, 7.052, 22.411], [2.187, 9.637, 21.314], [3.939, 5.792, 20.831], [5.776, 8.712, 17.314], [5.408, 2.58, 15.358], [3.878, 7.76, 17.226], [7.431, 1.802, 22.411], [9.19, 8.199, 22.843], [3.887, 4.917, 17.141], [5.976, 8.813, 15.242], [4.752, 3.847, 12.83], [6.124, 5.267, 15.358], [2.696, 1.385, 12.147], [9.222, 8.426, 17.412], [10.302, 10.459, 10.977], [0.325, 10.468, 18.737], [7.908, 9.124, 11.983], [1.92, 1.688, 18.304], [2.46, 9.707, 13.641], [2.525, 4.457, 12.775], [5.769, 7.277, 18.876], [8.833, 2.947, 16.762], [0.292, 10.469, 15.471], [6.442, 3.887, 13.916], [3.376, 2.536, 13.64], [1.96, 4.305, 19.223]]}, "structure_after_r2SCAN": {"cell_angstrom": [10.5, 10.5, 28.0], "elements": "Si Si O O O Si O Si Si O O Si O O Si O O O O O O Si O O Si Si Si Si O O O Si O O O O Si O Si O O O O O Si O O O Si O O Si O Si O O Si O O O Si O Si O O O O O Si O Si O O O O Hf O Hf O Hf O O Hf O Hf Hf O O Hf O O O Hf O Hf O Hf O O O Hf O Hf O Hf Hf O Hf O O O O O O O O O O O O Hf O O O O Hf Hf O O Hf O O O Hf Hf Hf O Hf O O Hf O O O O O O Sc O Li Li O Li O O Sc Li Sc Sc O", "tags": "0110110001000111101101101011110110011101111111001001001110100000110001002121111122221222211212122111112211122121112121212212121212222122211122111111111111111111", "positions_angstrom": [[5.265, 9.789, 6.213], [7.605, 5.717, 9.292], [10.322, 1.805, 15.416], [4.364, 3.748, 6.618], [8.579, 4.988, 10.357], [1.101, 4.909, 12.76], [2.082, 4.79, 7.269], [4.171, 7.804, 8.226], [0.012, 1.104, 6.94], [5.206, 0.428, 11.088], [4.382, 6.175, 7.946], [0.307, 8.926, 5.948], [2.952, 1.602, 7.423], [7.923, 0.55, 11.135], [10.499, 8.843, 10.798], [8.533, 3.337, 14.61], [5.085, 6.332, 12.24], [5.263, 8.869, 7.591], [9.657, 2.548, 10.485], [1.418, 8.27, 10.363], [6.665, 4.502, 8.739], [2.922, 7.926, 10.9], [1.784, 2.92, 9.172], [0.81, 10.486, 6.052], [10.627, 7.825, 13.712], [8.231, 9.89, 6.185], [9.883, 2.584, 14.08], [6.625, 6.678, 11.966], [0.806, 6.35, 13.441], [3.26, 9.273, 11.83], [0.596, 0.721, 8.438], [6.49, 1.294, 11.552], [9.31, 7.681, 14.697], [3.448, 6.298, 5.577], [4.139, 8.991, 5.287], [7.496, 5.678, 12.94], [3.569, 0.311, 11.215], [6.534, 2.749, 10.823], [2.056, 1.378, 8.756], [0.433, 3.72, 13.631], [9.347, 8.339, 9.765], [9.967, 8.301, 12.24], [6.851, 6.734, 10.338], [6.548, 1.425, 13.16], [9.931, 4.142, 10.262], [1.154, 8.939, 14.22], [1.498, 8.148, 5.157], [10.365, 4.466, 8.745], [9.448, 1.186, 11.319], [6.758, 9.815, 5.527], [2.825, 8.132, 7.368], [5.687, 3.537, 9.654], [8.307, 6.558, 8.038], [2.994, 7.885, 5.76], [4.051, 8.124, 9.763], [2.892, 0.419, 9.738], [4.039, 5.105, 11.837], [8.932, 0.849, 6.577], [2.91, 6.393, 11.34], [9.318, 9.075, 5.259], [3.603, 5.219, 6.838], [0.397, 2.699, 6.83], [4.455, 2.186, 7.225], [5.073, 0.924, 6.388], [4.486, 4.389, 10.359], [0.467, 4.79, 11.285], [5.297, 2.321, 8.624], [10.45, 8.149, 7.367], [1.056, 3.74, 7.938], [6.975, 8.057, 12.745], [9.045, 8.014, 8.196], [8.076, 9.159, 7.618], [2.618, 5.951, 22.653], [0.935, 7.125, 16.891], [9.613, 5.951, 22.65], [7.346, 7.165, 14.675], [7.681, 7.392, 16.804], [4.455, 6.331, 18.574], [4.052, 0.518, 14.205], [8.072, 0.693, 18.547], [9.606, 3.142, 22.709], [2.612, 0.701, 22.659], [0.864, 1.993, 22.287], [0.868, 0.739, 20.704], [0.778, 2.878, 18.931], [9.62, 9.83, 21.19], [9.618, 0.702, 22.661], [0.864, 3.466, 20.901], [4.365, 7.241, 22.286], [7.439, 2.24, 17.362], [2.763, 2.932, 15.276], [6.115, 8.391, 22.713], [7.819, 6.15, 18.519], [6.111, 0.701, 22.646], [2.357, 8.484, 17.393], [7.873, 0.734, 20.703], [2.616, 4.579, 21.182], [9.841, 4.499, 19.166], [2.532, 7.09, 18.855], [9.814, 1.809, 18.267], [6.153, 3.869, 16.916], [4.682, 2.635, 17.853], [9.611, 4.576, 21.184], [7.851, 5.987, 20.703], [0.802, 5.933, 18.486], [4.227, 0.82, 18.527], [9.638, 1.519, 12.882], [6.108, 4.581, 21.186], [2.618, 3.143, 22.71], [9.597, 7.087, 18.678], [2.615, 8.393, 22.711], [0.837, 4.034, 17.228], [0.799, 9.7, 16.977], [6.117, 10.267, 19.005], [7.87, 8.712, 20.901], [7.964, 9.951, 17.026], [6.11, 5.949, 22.664], [9.524, 9.838, 19.08], [4.353, 0.732, 20.698], [8.064, 4.708, 17.178], [6.116, 9.822, 21.182], [6.108, 3.141, 22.71], [4.917, 10.56, 16.807], [4.366, 8.708, 20.893], [2.792, 9.85, 18.926], [4.36, 1.992, 22.279], [2.954, 3.516, 17.034], [4.362, 3.455, 20.885], [6.089, 4.862, 18.945], [7.864, 7.24, 22.287], [0.868, 8.712, 20.891], [0.87, 5.988, 20.698], [7.858, 3.461, 20.891], [5.743, 0.583, 14.927], [0.868, 7.245, 22.281], [2.617, 9.829, 21.184], [4.37, 5.984, 20.702], [6.164, 8.859, 17.253], [5.707, 2.671, 15.285], [4.288, 7.88, 17.103], [7.861, 1.995, 22.282], [9.62, 8.391, 22.713], [4.275, 5.056, 17.027], [6.299, 8.945, 15.166], [4.938, 3.928, 12.81], [6.438, 5.353, 15.293], [2.888, 1.442, 12.095], [9.62, 8.571, 17.246], [10.431, 10.468, 10.919], [0.754, 10.622, 18.586], [8.047, 9.114, 11.747], [2.318, 1.838, 18.216], [2.76, 9.698, 13.63], [2.676, 4.452, 12.683], [6.161, 7.426, 18.796], [9.212, 3.098, 16.67], [0.618, 10.562, 15.315], [6.673, 3.966, 13.826], [3.611, 2.572, 13.573], [2.389, 4.484, 19.095]]}, "run_times": ["melt and quench of 2 cells with the learned potential PET-MAD, 64 runs (160 atoms): 2,253 to 5,041 s each on 4 vCPUs (AMD EPYC, Intel Xeon).", "r²SCAN relaxation, 128 runs (160 atoms): 98 to 742 s each on 16 vCPUs (AMD EPYC, Intel Xeon).", "HSE06 single point, 4 runs (160 atoms): 437 to 565 s each on 16 vCPUs (AMD EPYC)."]}